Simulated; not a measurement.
{"formula": "Sc2O3", "space_group": "Ia-3", "property": "a dopant's or impurity's charge states, levels and formation energy", "of": {"defect": "Sb on Sc's site", "site": ["Sc", "8a", 0, 0, 0]}, "series": ["Guests on Sc's site in Sc2O3 (Ia-3)", "Sb on Sc's site in different crystals"], "results": {"r²SCAN": {"method": {"name": "r²SCAN supercell at one k-point, searched from several starting structures in PBEsol, corrected for its size, and set against HSE06's band edges, with the energies of the states that are stable or nearly so from a larger supercell of 160 atoms", "program": "VASP 6.6.1 for the supercells and the alignment of the band edges, and our DFT code for the host's permittivities, gap in HSE06 and competing phases, with our own scripts for the search, the relaxations and the size correction", "known_error": "As it's run here, against 16 measured levels of s and p elements on a site (12 in Si or Ge), this method was 0.09 eV off on average, or 7% of the gap (34% at worst), where guessing mid-gap is 31% off. That passed our mark. It gave no value for 2 more. The tests of the method as it's run here weren't blind: the calculation, and our rules for which values count, were refined after results on those cases had been seen, though nothing was fitted to them. Formation energies were checked only for 8 interstitial 3d metals in Si, and were 0.43 eV (16%) from measured ones on average, and mostly too low.", "formation_energies": "They are VASP's, all raised by 0.14 eV, which is our DFT code's difference from it on single points at a charge of +2, each with its own elements. That is because VASP's PAW files here are lighter."}, "values": {"host_band_gap_in_HSE06_eV": 5.69, "stable_charges": [2, 0], "further_charges_may_be_stable": true, "transition_levels": [{"charges": "+2/0", "above_valence_band_eV": 3.4, "below_conduction_band_eV": 2.29}], "formation_energy_with_fermi_level_at_valence_band_top_eV": {"+2": -5.33, "+1": -1.53, "0": 1.46}, "formation_energy_with_fermi_level_in_mid_gap_eV": 0.36, "growth_for_these_energies": {"favours_the_defect": "most", "chemical_potentials_from_elements_at_0_K_eV": {"Sb": 0.0, "Sc": -6.14}, "in_equilibrium_with": ["solid Sb₂O₃ from the Materials Project"]}}, "bader_charges": {"method": "Bader's partition of r²SCAN's density in our DFT code, on VASP's structures and spins, in units of e. They are usually much smaller than formal charges.", "by_the_cell's_charge": {"+2": {"guest": 3.09, "atom_that_it_replaces": 2.1, "nearest_neighbours": [{"element": "O", "count": 6, "mean_charge": -1.37, "in_the_perfect_crystal": -1.4}]}, "0": {"guest": 1.99, "atom_that_it_replaces": 2.1, "nearest_neighbours": [{"element": "O", "count": 6, "mean_charge": -1.37, "in_the_perfect_crystal": -1.4}]}}}, "second_code": {"method": "Our DFT code repeated the stable states in r²SCAN as single points on VASP's structures and spins, with its own PAW files and its own energies of the elements. It then searched each for a lower electronic state, with the spin free and the atoms held. The structures, the band edges, any change in a larger supercell and any hydrogen-like estimate are taken from the first calculation, so those aren't checked.", "levels_above_valence_band": {"(+2/0)": {"VASP_eV": 3.4, "dft_eV": 3.39, "difference_as_percent_of_the_gap": -0.1}}, "formation_energy_from_the_elements_in_mid_gap": {"VASP_eV": 6.36, "dft_eV": 6.5, "difference_as_percent": 2.3}, "search_by_charge": {"+2": "It found no state more than 0.05 eV lower.", "0": "It found no state more than 0.05 eV lower."}}, "g0w0": {"method": "Our DFT code ran G₀W₀ from r²SCAN, without spin–orbit coupling, on the host's own cell, with a k-mesh of 2×2×2, and on the defect's closed shells, with the supercell's 80 sites and one k-point. A closed shell's quasiparticle gives the level with the atoms held, and our own code corrects that for the cell's size, taking its charge as a point. VASP's energy of the relaxation that follows is added where an electron leaves, and subtracted where one arrives. A level that takes several electrons at once is the mean of its steps. These levels weren't converged in the cell's size or checked against measurements, and a d or f level can depend strongly on the functional from which G₀W₀ starts.", "host's_gap_eV": 6.34, "levels": {"(+2/0)": {"r²SCAN's_level_as_percent_of_HSE06's_gap": 60, "G₀W₀'s_level_above_its_valence_band_eV": 3.72, "as_percent_of_its_gap": 59, "steps": [{"from_charge": 2, "to_charge": 1, "G₀W₀'s_level_with_the_atoms_held_eV": 5.32, "r²SCAN's_relaxation_energy_eV": 1.01, "change_in_a_larger_supercell_eV": 0.01}, {"from_charge": 0, "to_charge": 1, "G₀W₀'s_level_with_the_atoms_held_eV": 1.99, "r²SCAN's_relaxation_energy_eV": 1.16, "change_in_a_larger_supercell_eV": -0.02}]}}}}, "HSE06": {"method": {"name": "HSE06 supercell at one k-point, with the atoms relaxed from where r²SCAN left them after a search in PBEsol, and corrected for its size, with r²SCAN's changes of energy in a larger supercell of 160 atoms", "program": "Our DFT code, after the semilocal runs in VASP 6.6.1, with our own scripts for the search, the relaxations and the size correction", "known_error": "As it's run here, against 18 measured levels of s and p elements on a site (13 in Si or Ge), this method was 0.08 eV off on average, or 9% of the gap (36% at worst), and mostly too high, where guessing mid-gap is 32% off. That passed our mark. The tests of the method as it's run here weren't blind: the calculation, and our rules for which values count, were refined after results on those cases had been seen, though nothing was fitted to them."}, "values": {"host_band_gap_eV": 5.71, "stable_charges": [2, 0], "further_charges_may_be_stable": true, "transition_levels": [{"charges": "+2/0", "above_valence_band_eV": 3.49, "below_conduction_band_eV": 2.23}]}}, "DD-RSH-CAM": {"method": {"name": "DD-RSH-CAM supercell at one k-point, with the atoms relaxed from where r²SCAN left them after a search in PBEsol, and corrected for its size, with r²SCAN's changes of energy in a larger supercell of 160 atoms", "program": "Our DFT code, after the semilocal runs in VASP 6.6.1, with our own scripts for the search, the relaxations and the size correction", "known_error": "As it's run here, against 16 measured levels of s and p elements on a site (13 in Si or Ge), this method was 0.10 eV off on average, or 10% of the gap (42% at worst), and mostly too high, where guessing mid-gap is 31% off. That passed our mark. It gave no value for 2 more. The tests of the method as it's run here weren't blind: the calculation, and our rules for which values count, were refined after results on those cases had been seen, though nothing was fitted to them."}, "values": {"host_band_gap_eV": 7.28, "stable_charges": [2, 0], "further_charges_may_be_stable": true, "transition_levels": [{"charges": "+2/0", "above_valence_band_eV": 4.46, "below_conduction_band_eV": 2.81}]}}}, "formation_energy_from_the_elements_in_mid_gap": {"about": "The guest comes from its element at 0 K, and any atom that it replaces returns to its own, so no compound limits their chemical potentials. The Fermi level is in the middle of HSE06's gap, and each method has its own lowest charge there. The elements have r²SCAN's structures and magnetic orders in each method, but for weak moments and moves worth under 0.05 eV, and any change that r²SCAN found in a larger supercell is added in each. Unless it's noted otherwise, the r²SCAN and rev-vdW-DF2 values are VASP's, shifted by our DFT code's difference from it on single points in r²SCAN. The HSE06 value comes from the same code and supercells as its levels, with no dispersion forces. The rev-vdW-DF2 value comes from single points in VASP on r²SCAN's structures and spins, at each charge within 0.5 eV of the lowest in r²SCAN. HSE06's and rev-vdW-DF2's formation energies haven't been checked against measurements. HSE06's value rests on elemental Sc, and a hybrid is poorly suited to a metal with partly filled d bands.", "r²SCAN": {"program": "VASP, shifted towards our DFT code", "charge": 2, "energy_eV": 6.5}, "HSE06": {"program": "our DFT code", "charge": 2, "energy_eV": 6.41, "by_charge_with_fermi_level_at_valence_band_top_eV": {"+2": 0.69, "0": 7.66}}, "rev-vdW-DF2": {"program": "VASP, shifted towards our DFT code", "charge": 2, "energy_eV": 6.81}, "agreement": {"on_the_sign": "they agree", "spread_eV": 0.4, "spread_as_percent_of_the_mean_size": 6}}, "explaining_quantities": {"about": "These are for the first supercell, and the charges that came out stable, except those whose energy is only an estimate. Each functional relaxes from the last one's structure, and stops once it's predicted to gain under 8 meV more (16 in r²SCAN, after its first step), so distances may be a few hundredths of an Å off its own minimum, or still the last one's. One k-point can split bonds that should be equal, by as much as 6% for a soft centre in a narrow gap, and so a splitting of that size doesn't show a real distortion. A guest's move off its site may be false too. Orbitals are Kohn–Sham ones at the supercell's one k-point, which misses the band edges, and count from that functional's own valence-band top with no correction for the cell's charge, so they aren't transition levels. The nearest atoms needn't all be bonded.", "host_band_edges_on_r²SCAN's_structure_with_the_mean_potentials_aligned": {"r²SCAN": {"valence_band_top_eV": 0.0, "conduction_band_bottom_eV": 4.45}, "HSE06": {"valence_band_top_eV": -0.68, "conduction_band_bottom_eV": 5.02}}, "host_static_permittivity_in_r²SCAN_principal_values": [15.6, 15.6, 15.6], "r²SCAN": {"moments_and_shares": "within VASP's atomic spheres", "nearest_atoms_of_the_replaced_atom_Å": {"O": [2.12, 2.12, 2.12, 2.12, 2.12, 2.12]}, "by_charge": {"+2": {"nearest_atoms_Å": {"O": [1.98, 1.98, 1.98, 1.99, 1.99, 1.99]}, "guest_off_its_site_Å": 0.01, "largest_move_of_a_host_atom_Å": 0.15, "the_cell's_moment_μB": 0, "highest_filled_orbital": {"eV": -0.15, "percent_on_the_guest": 0}, "lowest_empty_orbital": {"eV": 4.03, "percent_on_the_guest": 21}}, "0": {"nearest_atoms_Å": {"O": [2.17, 2.18, 2.19, 2.3, 2.3, 2.31]}, "guest_off_its_site_Å": 0.14, "largest_move_of_a_host_atom_Å": 0.27, "the_cell's_moment_μB": 0, "highest_filled_orbital": {"eV": 1.82, "percent_on_the_guest": 29}, "lowest_empty_orbital": {"eV": 4.65, "percent_on_the_guest": 2}}}}, "HSE06": {"moments_and_shares": "Hirshfeld's and Voronoi's, in our DFT code", "nearest_atoms_of_the_replaced_atom_Å": {"O": [2.12, 2.12, 2.12, 2.12, 2.12, 2.12]}, "by_charge": {"+2": {"nearest_atoms_Å": {"O": [1.99, 1.99, 1.99, 1.99, 1.99, 1.99]}, "guest_off_its_site_Å": 0.0, "largest_move_of_a_host_atom_Å": 0.14, "the_cell's_moment_μB": 0, "highest_filled_orbital": {"eV": -0.16, "percent_on_the_guest": 0}, "lowest_empty_orbital": {"eV": 5.21, "percent_on_the_guest": 17}}, "0": {"nearest_atoms_Å": {"O": [2.13, 2.13, 2.13, 2.36, 2.36, 2.37]}, "guest_off_its_site_Å": 0.15, "largest_move_of_a_host_atom_Å": 0.34, "the_cell's_moment_μB": 0, "highest_filled_orbital": {"eV": 2.04, "percent_on_the_guest": 29}, "lowest_empty_orbital": {"eV": 5.91, "percent_on_the_guest": 5}}}}, "DD-RSH-CAM": {"moments_and_shares": "Hirshfeld's and Voronoi's, in our DFT code", "nearest_atoms_of_the_replaced_atom_Å": {"O": [2.12, 2.12, 2.12, 2.12, 2.12, 2.12]}, "by_charge": {"+2": {"nearest_atoms_Å": {"O": [1.98, 1.98, 1.98, 1.98, 1.98, 1.98]}, "guest_off_its_site_Å": 0.0, "largest_move_of_a_host_atom_Å": 0.15, "the_cell's_moment_μB": 0, "highest_filled_orbital": {"eV": -0.17, "percent_on_the_guest": 0}, "lowest_empty_orbital": {"eV": 6.7, "percent_on_the_guest": 15}}, "0": {"nearest_atoms_Å": {"O": [2.09, 2.1, 2.1, 2.39, 2.39, 2.4]}, "guest_off_its_site_Å": 0.14, "largest_move_of_a_host_atom_Å": 0.36, "the_cell's_moment_μB": 0, "highest_filled_orbital": {"eV": 2.42, "percent_on_the_guest": 32}, "lowest_empty_orbital": {"eV": 7.38, "percent_on_the_guest": 11}}}}}, "structure": {"host": {"relaxed_in": "r²SCAN", "relaxed_by": "our DFT code", "cell": {"a": 9.834}, "sites": [["Sc", "8a", 0, 0, 0], ["Sc", "24d", 0.2859, 0, 0.25], ["O", "48e", 0.0955, 0.1415, 0.6312]], "starting_structure": "a measured one from the Crystallography Open Database"}, "defect_in_r²SCAN": {"supercell_vectors_Å": [[0.0, 0.0, -9.834], [0.0, 9.834, 0.0], [9.834, 0.0, 0.0]], "the_16_nearest_atoms_from_the_guest_by_charge_Å": {"+2": [["O", -0.83, 1.31, 1.24], ["O", -1.24, 0.81, -1.32], ["O", 1.32, 1.23, -0.83], ["O", 1.24, -0.84, 1.31], ["O", -1.31, -1.25, 0.82], ["O", 0.83, -1.32, -1.24], ["Sc", -2.49, 2.12, 0.0], ["Sc", -0.01, 2.49, -2.12], ["Sc", -2.12, -0.01, 2.5], ["Sc", 2.13, 0.0, -2.5], ["Sc", 0.01, -2.51, 2.13], ["Sc", 2.5, -2.13, 0.0], ["Sc", 2.48, 2.82, 0.04], ["Sc", 0.04, 2.47, 2.82], ["Sc", 2.82, 0.03, 2.48], ["Sc", -2.82, -0.04, -2.48]], "0": [["O", -0.88, 1.47, 1.34], ["O", 1.48, 1.34, -0.89], ["O", 1.35, -0.89, 1.47], ["O", -1.29, 1.21, -1.46], ["O", -1.46, -1.3, 1.22], ["O", 1.23, -1.47, -1.3], ["Sc", -2.4, 2.23, 0.05], ["Sc", 2.24, 0.04, -2.4], ["Sc", 0.05, -2.41, 2.24], ["Sc", 0.1, 2.59, -2.07], ["Sc", -2.06, 0.09, 2.59], ["Sc", 2.59, -2.07, 0.09], ["Sc", -2.74, 0.1, -2.4], ["Sc", -2.39, -2.75, 0.1], ["Sc", 0.11, -2.4, -2.75], ["O", -3.39, -1.2, -0.85]]}}}, "notes": {"on all the methods": ["Charges from +2 to 0 were calculated, in a supercell of 80 atoms whose images lie 9.8 Å apart. There, at one mean-value k-point, away from Γ, VASP relaxed 36 defect structures with PBEsol, and then, with r²SCAN, the best at each charge that the defect held. A relaxation stops, often at its first step in the second functional, once it is predicted to gain under 4 meV more in the first or 8 meV in the second (16 after its first step), and that gain is counted. One that runs out of steps may have up to 50 meV left. The size correction (after Kumagai and Oba) uses a static permittivity of 15.6. Of the structures in PBEsol, 12 began from random distortions on the reported site, at charges of +2, +1 and 0. Where PBEsol left other forms near the best there, the lowest few were relaxed in r²SCAN too. That stage found no clearly lower state that is counted. Each of two sites of Sc had its own search through the charges. The numbers here are for the site Sc1, on which the defect costs least in r²SCAN, to within 0.05 eV, at a charge of 0.", "No run was made at a negative charge, since the search stops where PBEsol shows no level of the defect's own for more electrons, so such a state isn't ruled out.", "The levels on the other site are only for information, and are from r²SCAN's energies in the first supercell, counted from HSE06's valence-band top. On Sc2 it costs 0.12 eV more in mid-gap, and has (+2/0) at 3.45 eV.", "Only the nearest neighbours are listed, so longer bonds may be left out.", "An element's sites are numbered in the order in which the structure lists them.", "Every value leaves out spin–orbit coupling, which in r²SCAN hardly changes the host's gap.", "The host was relaxed with its symmetry kept. On a coarser k-mesh that both codes took, VASP's gap with the supercell's PAW files differs from our DFT code's in HSE06 by −0.010 eV (−0.2%), and in DD-RSH-CAM by +0.015 eV (+0.2%).", "DD-RSH-CAM's share of exact exchange comes from the electronic permittivity in r²SCAN, and wasn't made self-consistent. Fitted to the screening in the random-phase approximation on r²SCAN's bands, its inverse range is 1.45 Å⁻¹.", "The search can still miss a lower structure. In 91 settled defects of a random sample, twelve further random starting structures at each charge that they held lowered the least energy at some Fermi level by over 0.1 eV in 11, in r²SCAN's first supercell. The median of those falls was 0.4 eV (17% of the gap), and the largest 1.9 eV. Counting unstable charges too, 27 of 424 states fell by over 0.1 eV. This record's values include no such further random structures.", "To scale any error here, 0.1 eV is 1.8% of this crystal's gap in HSE06. The tests and other runs of ours that the methods' notes cite mostly used earlier builds of the programs."], "on r²SCAN": ["Aligned by the mean electrostatic potential, HSE06's valence-band top lies 0.68 eV below r²SCAN's, and its conduction-band bottom 0.57 eV above r²SCAN's, whose gap is 4.45 eV with the supercell's settings. Unless it is said below, a deep level stays put while those edges move, so its depth changes by that edge's shift.", "With r²SCAN, VASP also relaxed the states that are stable or nearly so in a larger supercell, of 160 atoms whose images lie 13.9 Å apart, and corrected them likewise. That changed their energies by −0.01 eV at +2, 0.00 eV at +1 and −0.02 eV at 0. The results include those changes, while the structures and the relaxation that follows a capture are the first cell's. Any other charge takes the change of the nearest one that was repeated. Counting from the valence-band top, the first cell alone gave (+2/0) at 3.40 eV.", "The level (+2/0) takes more than one electron at once (negative U), and there the charge +1 lies 0.40 eV higher.", "At a charge of +2, it has 6 O at 1.99 Å, where Sc had 6 O at 2.12 Å. At a charge of 0, it has 6 O at 2.17 to 2.31 Å, where Sc had 6 O at 2.12 Å.", "At a charge of 0 the defect can capture a hole from the valence-band top, which frees 3.00 eV. Of that relaxation, 0.31 eV is the correction for the cell's size, mostly for the ions' polarisation beyond it. The motion and its forces are only those within the cell. By the forces that set off that motion, the phonons' mean energy is 60 meV, and so the Huang–Rhys factor is 19. That makes the band 0.62 eV wide at half its height in the cold, and 0.69 eV at 300 K. The two states' parabolas cross 0.72 eV up, which is the classical barrier to capture without light. Any error in HSE06's gap passes into these energies. This capture is at the level (+1/0), 3.00 eV above the valence-band top and 2.70 eV below the conduction-band bottom. That isn't among the levels above, since the state at a charge of +1 misses being stable by 0.40 eV where it comes nearest. In that state, with one unpaired electron and 31% of the atoms' spin on one Sb, it has 6 O at 2.11 Å, where Sc had 6 O at 2.12 Å. Stiff modes rule the phonons' mean energy, so the Huang–Rhys factor is a lower bound. The hole is taken from its band's edge, though by this method it first traps itself in this crystal, by 0.43 eV, which would lower the zero-phonon line by as much. In our tests of an earlier version of this method in GaN, emission peaks were 0.15 to 0.9 eV too low, or 4 to 26% of its gap.", "O₂ is taken as no richer than at 1000 K and 1 bar, and all else is at 0 K. With the Fermi level less than 2.67 eV above the valence-band top its energy is below zero, so it would form until it had pushed the Fermi level back.", "HSE06 often makes so wide a gap too narrow, by a few tenths of an eV or, in the widest, by over 2 eV, so levels may lie further from one edge or both than is given, and one just inside the true gap may be missed. The edges' error also passes into the formation energies of charged states, and of those with a shallow or localised carrier.", "The chemical potentials rest on energies at 0 K in r²SCAN, by our DFT code, of the elements, the host and any competing phases, each relaxed within its symmetry and searched for lower magnetic states in small cells. Those phases were picked from lists of known and predicted crystals by earlier calculations and learned potentials' estimates, so one may have been missed. Unmeasured cells that seem to be only the host with a little of the guest weren't counted.", "The formation energy depends only on the difference between the two chemical potentials, and other pairs may give the same.", "The potentials depend on a compound that is made of molecules, and is counted as a solid at 0 K. If it's a gas in a real growth, the defect's cost could differ by an eV or more."], "on HSE06": ["Our DFT code then relaxed the perfect cell and three of the defect's structures in HSE06, on the same lattice. The perfect cell's atoms moved by up to 0.01 Å, which gained 0.01 eV, and the defect's structures were given the same moves beforehand. The valence-band top and the gap of 5.71 eV are HSE06's by our DFT code for the crystal's own cell, whose atoms were relaxed likewise, but on a k-mesh and with its symmetry kept. That widened the gap by 0.02 eV.", "At each structure's end our DFT code searched for a lower electronic state, with the net spin free. The atoms were held in that search, so it can miss a state that is lower only once they have moved. For the states that count it found none more than 0.03 eV lower.", "With r²SCAN, VASP also relaxed the states that are stable or nearly so in a larger supercell, of 160 atoms whose images lie 13.9 Å apart, and corrected them likewise. That changed their energies by −0.01 eV at +2, 0.00 eV at +1 and −0.02 eV at 0. HSE06 wasn't run in that cell, and its energies at those charges are given the same changes. Any other charge takes the change of the nearest one that was repeated.", "As the Fermi level rises through the gap, the defect's charge goes from +2 to 0. (+2/0) lies 3.49 eV above the valence-band top and 2.23 eV below the conduction-band bottom. It takes more than one electron at once (negative U), and there the charge +1 lies 0.52 eV higher. No negative state was found to be stable in the gap.", "Counting from the valence-band top, the study from r²SCAN's energies, in HSE06's gap of 5.69 eV on r²SCAN's structure, has (+2/0) at 3.40 eV.", "At a charge of +2, it has 6 O at 1.99 Å, where Sc had 6 O at 2.12 Å. At a charge of 0, it has 6 O at 2.13 to 2.37 Å, where Sc had 6 O at 2.12 Å.", "The defect's own relaxation in HSE06 gained 0.02 eV at +2, 0.01 eV at +1 and 0.05 eV at 0.", "HSE06 often makes so wide a gap too narrow, by a few tenths of an eV or, in the widest, by over 2 eV, so levels may lie further from one edge or both than is given, and one just inside the true gap may be missed."], "on DD-RSH-CAM": ["Our DFT code then relaxed the perfect cell and three of the defect's structures in DD-RSH-CAM, on the same lattice. The perfect cell's atoms moved by up to 0.01 Å, which gained 0.05 eV, and the defect's structures were given the same moves beforehand. The valence-band top and the gap of 7.28 eV are DD-RSH-CAM's by our DFT code for the crystal's own cell, whose atoms were relaxed likewise, but on a k-mesh and with its symmetry kept. That widened the gap by 0.05 eV. DD-RSH-CAM's share of exact exchange falls from 100% at short range to 24% at long range, which is the inverse of the crystal's electronic permittivity, and is half way between at 0.3 Å.", "At each structure's end our DFT code searched for a lower electronic state, with the net spin free. The atoms were held in that search, so it can miss a state that is lower only once they have moved. For the states that count it found none more than 0.03 eV lower.", "With r²SCAN, VASP also relaxed the states that are stable or nearly so in a larger supercell, of 160 atoms whose images lie 13.9 Å apart, and corrected them likewise. That changed their energies by −0.01 eV at +2, 0.00 eV at +1 and −0.02 eV at 0. DD-RSH-CAM wasn't run in that cell, and its energies at those charges are given the same changes. Any other charge takes the change of the nearest one that was repeated.", "As the Fermi level rises through the gap, the defect's charge goes from +2 to 0. (+2/0) lies 4.46 eV above the valence-band top and 2.81 eV below the conduction-band bottom. It takes more than one electron at once (negative U), and there the charge +1 lies 0.60 eV higher. No negative state was found to be stable in the gap.", "Counting from the valence-band top, the study from r²SCAN's energies, in HSE06's gap of 5.7 eV, has (+2/0) at 3.40 eV. That puts (+2/0) 2.30 eV below HSE06's conduction-band bottom.", "At a charge of +2, it has 6 O at 1.98 Å, where Sc had 6 O at 2.12 Å. At a charge of 0, it has 6 O at 2.09 to 2.40 Å, where Sc had 6 O at 2.12 Å.", "The defect's own relaxation in DD-RSH-CAM gained 0.03 eV at +2, 0.01 eV at +1 and 0.09 eV at 0.", "In our tests on oxides of Zn, Cd or main-group metals, DD-RSH-CAM's gap was usually wider than the measured one, in nine of them by 0.7 eV on average. So this gap may be too wide, and levels may lie nearer one edge or both than is given."]}, "run_times": ["HSE06 single point, with a search for lower states, in our DFT code (80 atoms): 18 s on one H200.", "HSE06 relaxation, with a search for lower states, in our DFT code (80 atoms): 15 s on one H200.", "HSE06 band edges of the host in our DFT code (40 atoms): 44 s on 16 vCPUs (AMD EPYC).", "HSE06 relaxation of the host's own cell in our DFT code (40 atoms): 368 s on 8 vCPUs (Intel Xeon).", "HSE06 band edges of the host in our DFT code (40 atoms): 79 s on 8 vCPUs (AMD EPYC).", "HSE06 relaxation, with a search for lower states, in our DFT code, 3 runs (80 atoms): 433 to 753 s each on 8 vCPUs (AMD EPYC).", "DD-RSH-CAM single point, with a search for lower states, in our DFT code (80 atoms): 509 s on 8 vCPUs (AMD EPYC).", "DD-RSH-CAM relaxation, with a search for lower states, in our DFT code, 4 runs (80 atoms): 453 to 3,034 s each on 8 vCPUs (AMD EPYC, Intel Xeon).", "DD-RSH-CAM band edges of the host in our DFT code, 2 runs (40 atoms): 67 to 193 s each on 16 vCPUs (AMD EPYC, Intel Xeon).", "DD-RSH-CAM relaxation of the host's own cell in our DFT code (40 atoms): 847 s on 8 vCPUs (Intel Xeon).", "HSE06 single point of a reference in our DFT code, 2 runs (2 atoms): 34 to 36 s each on 8 vCPUs (AMD EPYC).", "r²SCAN single point, with a search for lower states, in our DFT code, 3 runs (80 atoms): 55 to 156 s each on 8 vCPUs (AMD EPYC, Intel Xeon).", "r²SCAN single point of a reference in our DFT code, 2 runs (2 atoms): 5 to 11 s each on 8 vCPUs (AMD EPYC).", "G₀W₀ of the host in our DFT code (40 atoms): 17 s on 16 vCPUs (AMD EPYC).", "G₀W₀ of a doped supercell in our DFT code, 2 runs (80 atoms): 136 to 285 s each on 16 vCPUs (Intel Xeon)."]}